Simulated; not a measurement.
{"title": "Selective deposition: H₂ [hydrogen] on what MoO₂Br₂ [dibromodioxomolybdenum] leaves on β-Si₃N₄(0001) with 6.0 OH and 6.0 NH per nm²", "notation": "A star marks what is bound to the surface. ·H marks a molecule or ligand that has taken up a hydrogen. ·H₂ marks one that has taken up two. Where an atom is called the face's, it may be the fragment's.", "series": [{"series": "Selective deposition: H₂ [hydrogen] on what MoO₂Br₂ [dibromodioxomolybdenum] leaves on each surface", "what_changes": "the surface"}, {"series": "Selective deposition: H₂ [hydrogen] on what each precursor leaves on β-Si₃N₄(0001) with 6.0 OH and 6.0 NH per nm²", "what_changes": "the precursor"}, {"series": "Selective deposition: each co-reactant on what MoO₂Br₂ [dibromodioxomolybdenum] leaves on β-Si₃N₄(0001) with 6.0 OH and 6.0 NH per nm²", "what_changes": "the co-reactant"}], "method": {"slab": "The slab was cut from the bulk crystal, with five atomic planes. Its lowest layers are held at the bulk's places, and their cut bonds are capped with H. Its top was annealed with the learned potential PET-MAD-S 1.6, and r²SCAN+rVV10 then chose among several forms. It carries the product of the fastest first reaction that was found, O–H* + MoO₂Br₂ → O–MoO₂Br* + HBr. For this record DFT relaxed all but the 60 held atoms of the slab's 153 (MoSi₄₅N₆₀H₃₅O₁₁Br), in a periodic cell of 13.16 by 13.16 Å at 120° (1.50 nm²) that is 27.5 Å high.", "dft": "Plane-wave PAW DFT, with a cutoff of 540 eV (around which the plane waves fade out), the Γ point alone, Gaussian smearing of 0.01 eV and a dipole correction. Each gas is one molecule in a box, at the same cutoff. Structures were converged on r²SCAN+rVV10's own forces, to 0.03 eV/Å unless a doubt says otherwise, by our optimiser, in which a learned potential only chooses the next point. Each energy is then a single point with a search for lower electronic states, magnetic ones included. The values in HSE06-D3(BJ), optB88-vdW, rev-vdW-DF2 and ωB97M-V are such single points on r²SCAN+rVV10's structures, and not those methods' own minima or saddles.", "search_for_poses": "The bound state is the lowest unreacted one that the searches for reactions met, so only places near the reacting sites were tried.", "search_for_reactions": "The sorts of reaction were chosen by rule, from the molecule's groups and the face's sites. Each was searched with the potential PET-MAD (PET-MAD-S 1.6, learned from r²SCAN without spin), with D3(BJ) added, from many docked starts at a few sites of each kind, by climbing from half-made bonds and by driving them. A second search with a learned potential proposed further paths. DFT followed the likeliest paths of the likeliest sorts, going by their tops and by how firmly their products are held. A product is its own path's, and a lower one may lie at another site. A saddle has a negative curvature in DFT, and was followed down on both sides. No barrier was searched for between the gas, the bound state and a path's own start. A lower path, or another reaction altogether, may exist.", "warnings": "The optimiser's points go through the program's interface for dynamics, which can warn of a trajectory's energy whenever the search jumps to an unrelated structure. A real change of electronic state at a given structure shows against its single point, and is then listed as a doubt.", "states": "All of these are r²SCAN+rVV10's, unless a key names another method. An atom's number is its place in the cell, and a bonded neighbour is any atom within about 1.3 times the sum of the covalent radii, which at a saddle can be a mere contact. Energies count from the surface before the step, with any arriving gas far away. An imaginary wavenumber is from DFT's curvature along a direction that the optimiser's model gave, so its size is a lower limit. A slab's gap and edges are those of the whole thin slab at its k-points, surface states and underside included, so they aren't the material's own. Where a molecule has no bound empty level, its LUMO is a state of its box. The dipole is the whole cell's, and is positive where its positive end is on top. Lists of vibrations hold the other atoms still, and so can give a smaller imaginary one. Positions are those of the molecule and the atoms that hold it, with the vacuum along +z."}, "known_errors": ["This method's transition states missed our check against measurements: r²SCAN+rVV10 put 18 of 19, mostly of small molecules on silicon and metals, lower against the gas than experiments do, and was off by 0.38 eV on average (76% of their mean size, or 3.7 decades in a rate at 250 °C), and rev-vdW-DF2 by 0.30 eV (59%). A second check judged r²SCAN+rVV10's mean errors by pass marks that we fixed beforehand. Its measurements are mostly of small molecules, and its desorptions mostly of weakly bound ones, near 200 K. The 55 free-energy barriers to desorption from metals were 22% off, mostly too high, which passes, but is no better than guessing one value for all (rev-vdW-DF2 was 30% off, mostly too low, and misses). Without Au and Ag r²SCAN+rVV10's error is 32%, which would miss. The 31 on bare oxides and graphite were 18% off, which passes (rev-vdW-DF2 was 29% off, and misses). The 20 prefactors of desorption were 1.5 decades off, mostly too high, which only just passes, but is no better than guessing one value for all. The 16 free-energy barriers to a first reaction on metals were 26% off, mostly too low, which misses (rev-vdW-DF2 was 26% off, mostly too low, and misses). The 14 free-energy barriers to a layer's decomposition on metals were 51% off, mostly too high, which misses, and is no better than guessing one value for all (rev-vdW-DF2 was 50% off, and misses). The worst was four times too high, in a perfect layer that left its fragments no free site, and 3 more layers gave no value. The 10 chances that a precursor reacts at a collision were 4.2 decades off, too high in 8, which misses, and is no better than guessing one value for all (rev-vdW-DF2 was 4.0 decades off, too high in 8, and misses). About half of those references are our estimates from the dose that saturates a face, whereas the calculation is for its best site. The 12 chances that H₂ or CH₄ reacts at a collision with a metal were 1.6 decades off, too high in 12, which passes (rev-vdW-DF2 was 1.0 decades off, too high in 10, and passes). The 43 full layers' densities were 27% off, which misses. On metals the outcome was right for 42 of 43 molecules that react on heating, and 18 of 27 that leave whole, which misses. Another 5 of its slowest cases hadn't ended. No rate was checked for a precursor of Mo, Ru or Hf, on a native oxide, or for any precursor on a layer.", "In r²SCAN+rVV10, 39 bound states moved by 0.02 eV on average (1% of the binding), and by 0.2 eV at most. The tops of 34 fastest reactions moved by 0.11 eV (11% of the barrier): four were lower by 0.1 to 0.5 eV, and three were higher, the worst by 0.8 and 1.2 eV. Once a slower reaction's top fell by 0.5 eV, which made it the fastest. Both searches share their potentials and their rules for sites, so they can miss the same path.", "Outside the rates, energies are electronic ones, extrapolated to no smearing, with no zero-point, thermal or entropy terms and no spin–orbit coupling. They hold for this slab and coverage, and the slab's size wasn't varied for this case.", "The face is one ideal slab, without steps, defects or impurities other than any that its description names, and it carries one such molecule in each cell.", "These are calculated steps on ideal slabs, and no forecast of whether or where a film grows, even where the methods agree. A rule that we built on such steps called 22 of 50 published cases of selective deposition rightly (44%), where always saying “no selectivity” gets 25.", "The hydroxylated Si₃N₄ slab isn't in its lowest form. The values here count from the slab as it was prepared, unless they say otherwise."], "binding": {"reference": "The binding counts from another form of the surface, 0.10 eV below the prepared one in r²SCAN+rVV10, which was met in this search, so that the surface's own rearrangement isn't taken for binding. “The surface alone” below is that form, whose levels and dipole can differ from the prepared one's.", "value": {"quantity": "adsorption energy, which is negative where it binds. With its sign turned it's the barrier to desorption, if none lies in the way of adsorption", "eV": {"r²SCAN+rVV10": -0.08, "HSE06-D3(BJ)": -0.1, "optB88-vdW": -0.09, "rev-vdW-DF2": -0.06, "ωB97M-V": -0.1}, "agreement": "The slab's 5 methods with dispersion agree on the sign, and span 0.04 eV, about a value near zero."}, "held_by": "no bond or hydrogen bond, going by distances", "shortest_distances_Å": {"its H to the face's H": 2.29}, "states": {"the surface alone": {"bonded_neighbours_Å": {"H148": "O145 0.97"}, "bader_charges_e": {"H148": 0.6}, "gap_eV": {"r²SCAN+rVV10": 1.7, "HSE06-D3(BJ)": 2.6}, "band_edges_from_the_vacuum_eV": {"r²SCAN+rVV10": {"highest_filled": -6.07, "lowest_empty": -4.37}, "HSE06-D3(BJ)": {"highest_filled": -6.68, "lowest_empty": -4.08}}, "dipole_e_Å": -0.76}, "the free molecule": {"bonded_neighbours_Å": {"H154": "H155 0.74", "H155": "H154 0.74"}, "bader_charges_e": {"H154": 0.0, "H155": 0.0}, "homo_lumo_gap_eV": {"r²SCAN+rVV10": 10.91, "HSE06-D3(BJ)": 11.49}}, "the bound molecule": {"bonded_neighbours_Å": {"H148": "O145 0.96", "H154": "H155 0.74", "H155": "H154 0.74"}, "bader_charges_e": {"H148": 0.6, "H154": 0.01, "H155": -0.01, "sum over the atoms from the gas": 0.0}, "gap_eV": {"r²SCAN+rVV10": 1.67, "HSE06-D3(BJ)": 2.57}, "dipole_e_Å": -0.71}}, "vibrations": {"method": "r²SCAN+rVV10, harmonic, with imaginary wavenumbers written as negative", "moving_atoms": "H2", "zero_point_energy_less_the_reactants_eV": 0.07, "wavenumbers_per_cm": [4376, 363, 293, 245, 134, 78]}, "positions_Å": "O145 6.78 1.34 14.35; H148 6.13 2.05 14.35; H154 4.59 2.73 16.13; H155 4.93 2.09 16.30"}, "reactions": [{"sort": "transfer of its hydrogen to the fragment's Br", "equation": "MoO₂Br* + H₂ → MoHO₂* + HBr", "reacting_bonds": {"where_the_path's_search_began": "at the grafted Mo, with the molecule's hydrogen going straight to the Br", "bonds_to_form": ["H155–Br153", "Mo150–H154"], "bonds_to_break": ["H154–H155"], "bonds_free_to_break_or_stay": ["Mo150–Br153"]}, "outcome": "One saddle was found on the path.", "clusters": "A value “on a cluster” is the slab's in ωB97M-V, plus the named method's less ωB97M-V's on H3BrMoO3, which is cut from each structure around the reacting atoms, with H on its 1 cut bonds. A gas is its own cluster. Those runs are the DFT code's, all-electron and scalar-relativistic, with the functionals in x2c-TZVPPall with added diffuse functions, and with no counterpoise correction. CCSD(T) is on restricted Hartree–Fock orbitals, with a frozen core and frozen natural orbitals, in x2c-TZVPPall, and MP2 adds the step to x2c-QZVPPall with diffuse functions, without extrapolating. Whatever the cluster leaves out, such as most of a molecule's binding by dispersion, stays the hybrid's. As a test of the cut, the change from r²SCAN+rVV10 to ωB97M-V in the barrier differs by 0.01 eV between cluster and slab, or 1% of that value.", "reference": "Its energies count from another form of the surface, 0.10 eV below the prepared one in r²SCAN+rVV10.", "values": [{"quantity": "barrier, from the bound molecule to the highest saddle", "eV": {"r²SCAN+rVV10": 1.4, "HSE06-D3(BJ)": 1.38, "optB88-vdW": 1.52, "rev-vdW-DF2": 1.46, "ωB97M-V": 1.51}, "agreement": "The slab's 5 methods with dispersion span 0.14 eV, or 10% of r²SCAN+rVV10's value."}, {"quantity": "energy of the highest saddle, from the reactants apart", "eV": {"r²SCAN+rVV10": 1.32, "CCSD(T) on a cluster": 1.41, "HSE06-D3(BJ)": 1.28, "optB88-vdW": 1.42, "rev-vdW-DF2": 1.39, "ωB97M-V": 1.41}, "agreement": "The slab's 5 methods with dispersion agree on the sign, and span 0.14 eV, or 11% of r²SCAN+rVV10's value."}, {"quantity": "reaction energy with all the products on the surface, from the reactants apart", "eV": {"r²SCAN+rVV10": 1.15, "CCSD(T) on a cluster": 0.99, "HSE06-D3(BJ)": 0.99, "optB88-vdW": 1.2, "rev-vdW-DF2": 1.19, "ωB97M-V": 0.91}, "agreement": "The slab's 5 methods with dispersion agree on the sign, and span 0.29 eV, or 25% of r²SCAN+rVV10's value."}, {"quantity": "reaction energy with the by-product in the gas, from the reactants apart", "eV": {"r²SCAN+rVV10": 1.51, "HSE06-D3(BJ)": 1.35, "optB88-vdW": 1.54, "rev-vdW-DF2": 1.45, "ωB97M-V": 1.25}, "agreement": "The slab's 5 methods with dispersion agree on the sign, and span 0.29 eV, or 19% of r²SCAN+rVV10's value."}, {"quantity": "desorption energy of the by-product, which includes the surface's relaxation afterwards, with no barrier searched for", "eV": {"r²SCAN+rVV10": 0.36, "HSE06-D3(BJ)": 0.36, "optB88-vdW": 0.34, "rev-vdW-DF2": 0.26, "ωB97M-V": 0.34}, "agreement": "The slab's 5 methods with dispersion agree on the sign, and span 0.10 eV, or 28% of r²SCAN+rVV10's value."}], "notes": ["The search met a form of the surface 0.10 eV below the one that it began from, and energies count from the lower. A state that doesn't share that form may be too high by about as much.", "CCSD(T) on a cluster gave no energy for the surface after the step. Its T₁ diagnostic of 0.028 is too large for one reference to be trusted."], "states": [{"state": "the path's start", "is": "a minimum", "energy_eV": 0.0, "lengths_Å": {"H155–Br153": 3.61, "Mo150–H154": 3.57, "H154–H155": 0.74, "Mo150–Br153": 2.39}}, {"state": "the saddle", "is": "a saddle", "energy_eV": 1.32, "lengths_Å": {"H155–Br153": 1.63, "Mo150–H154": 1.81, "H154–H155": 1.1, "Mo150–Br153": 2.94}, "angles_deg": {"H154–H155–Br153": 160, "Mo150–Br153–H155": 45, "H155–H154–Mo150": 91, "Br153–Mo150–H154": 64}, "imaginary_wavenumber_per_cm": 231, "bonded_neighbours_Å": {"Mo150": "O151 1.67, O152 1.70, O133 1.86, H154 1.81, H155 2.13, Br153 2.94", "Br153": "H155 1.63, Mo150 2.94", "H154": "Mo150 1.81", "H155": "Br153 1.63, Mo150 2.13"}, "bader_charges_e": {"Mo150": 2.53, "Br153": -0.34, "H154": -0.29, "H155": 0.23}, "gap_eV": {"r²SCAN+rVV10": 1.99, "HSE06-D3(BJ)": 2.97}, "dipole_e_Å": -1.11}, {"state": "the path's end", "is": "a minimum", "energy_eV": 1.15, "lengths_Å": {"H155–Br153": 1.42, "Mo150–H154": 1.71, "H154–H155": 2.43, "Mo150–Br153": 3.62}, "bonded_neighbours_Å": {"Mo150": "O151 1.68, O152 1.70, O133 1.87, H154 1.71", "Br153": "H155 1.42", "H154": "Mo150 1.71", "H155": "Br153 1.42"}, "bader_charges_e": {"Mo150": 2.48, "Br153": -0.11, "H154": -0.32, "H155": 0.14}, "gap_eV": {"r²SCAN+rVV10": 2.27, "HSE06-D3(BJ)": 3.27}, "dipole_e_Å": -1.11}, {"state": "the surface after the step", "is": "a minimum", "lengths_Å": {"Mo150–H154": 1.71}, "bonded_neighbours_Å": {"Mo150": "O151 1.67, O152 1.70, O133 1.86, H154 1.71", "H154": "Mo150 1.71"}, "bader_charges_e": {"Mo150": 2.48, "H154": -0.31}, "gap_eV": {"r²SCAN+rVV10": 2.14, "HSE06-D3(BJ)": 3.14}, "band_edges_from_the_vacuum_eV": {"r²SCAN+rVV10": {"highest_filled": -6.63, "lowest_empty": -4.49}, "HSE06-D3(BJ)": {"highest_filled": -7.26, "lowest_empty": -4.12}}, "dipole_e_Å": -1.22}, {"state": "the leaving gas", "is": "a molecule of HBr", "lengths_Å": {"H155–Br153": 1.42}, "bonded_neighbours_Å": {"Br153": "H155 1.42", "H155": "Br153 1.42"}, "bader_charges_e": {"Br153": -0.13, "H155": 0.13}, "homo_lumo_gap_eV": {"r²SCAN+rVV10": 6.8, "HSE06-D3(BJ)": 7.32}}], "vibrations_at_its_top": {"method": "r²SCAN+rVV10, harmonic, with imaginary wavenumbers written as negative", "moving_atoms": "H2BrMoO", "zero_point_energy_less_the_reactants_eV": 0.08, "wavenumbers_per_cm": [1723, 1231, 1106, 961, 905, 545, 458, 405, 290, 268, 202, 97, 74, 60, -210]}, "positions_Å": {"the saddle": "O133 2.09 1.51 14.34; Mo150 1.57 0.33 15.68; O151 1.58 1.10 17.16; O152 -0.06 -0.03 15.36; Br153 4.48 -0.01 15.96; H154 2.14 -1.34 16.10; H155 3.19 -0.99 16.12", "the surface after the step": "O133 2.12 1.46 14.32; Mo150 1.51 0.34 15.66; O151 1.78 1.08 17.14; O152 -0.16 -0.01 15.56; H154 2.39 -1.11 15.88"}}, {"sort": "transfer of its hydrogen to the fragment's O", "equation": "MoO₂Br* + H₂ → MoHOBr(OH)*", "reacting_bonds": {"where_the_path's_search_began": "at the grafted Mo, with the molecule's hydrogen going straight to the O", "bonds_to_form": ["H155–O152", "Mo150–H154"], "bonds_to_break": ["H154–H155"]}, "outcome": "One saddle was found on the path.", "clusters": "A value “on a cluster” is the slab's in ωB97M-V, plus the named method's less ωB97M-V's on H3BrMoO3, which is cut from each structure around the reacting atoms, with H on its 1 cut bonds. A gas is its own cluster. Those runs are the DFT code's, all-electron and scalar-relativistic, with the functionals in x2c-TZVPPall with added diffuse functions, and with no counterpoise correction. CCSD(T) is on restricted Hartree–Fock orbitals, with a frozen core and frozen natural orbitals, in x2c-TZVPPall, and MP2 adds the step to x2c-QZVPPall with diffuse functions, without extrapolating. Whatever the cluster leaves out, such as most of a molecule's binding by dispersion, stays the hybrid's. As a test of the cut, the change from r²SCAN+rVV10 to ωB97M-V in the barrier differs by 0.02 eV between cluster and slab, or 1% of that value.", "reference": "Its energies count from another form of the surface, 0.04 eV below the prepared one in r²SCAN+rVV10, unlike the binding's. A barrier from the bound molecule, and the rates, take each state from its own form of the surface, and the plain difference of the two states' energies is 0.06 eV larger.", "values": [{"quantity": "barrier, from the bound molecule to the highest saddle", "eV": {"r²SCAN+rVV10": 1.58, "HSE06-D3(BJ)": 1.6, "optB88-vdW": 1.67, "rev-vdW-DF2": 1.61, "ωB97M-V": 1.72}, "agreement": "The slab's 5 methods with dispersion span 0.14 eV, or 9% of r²SCAN+rVV10's value."}, {"quantity": "energy of the highest saddle, from the reactants apart", "eV": {"r²SCAN+rVV10": 1.5, "CCSD(T) on a cluster": 1.7, "HSE06-D3(BJ)": 1.5, "optB88-vdW": 1.58, "rev-vdW-DF2": 1.54, "ωB97M-V": 1.62}, "agreement": "The slab's 5 methods with dispersion agree on the sign, and span 0.12 eV, or 8% of r²SCAN+rVV10's value."}, {"quantity": "reaction energy with all the products on the surface, from the reactants apart", "eV": {"r²SCAN+rVV10": 0.26, "CCSD(T) on a cluster": 0.36, "HSE06-D3(BJ)": 0.16, "optB88-vdW": 0.39, "rev-vdW-DF2": 0.38, "ωB97M-V": 0.11}, "agreement": "The slab's 5 methods with dispersion agree on the sign, and span 0.28 eV, or 108% of r²SCAN+rVV10's value."}], "states": [{"state": "the saddle", "is": "a saddle", "energy_eV": 1.5, "lengths_Å": {"H155–O152": 1.22, "Mo150–H154": 1.87, "H154–H155": 1.1}, "angles_deg": {"H154–H155–O152": 140, "H155–H154–Mo150": 73}, "imaginary_wavenumber_per_cm": 1538, "bonded_neighbours_Å": {"Mo150": "O151 1.68, O152 1.80, O133 1.83, H154 1.87, H155 1.88, Br153 2.47", "O152": "H155 1.22, Mo150 1.80", "H154": "Mo150 1.87", "H155": "O152 1.22, Mo150 1.88"}, "bader_charges_e": {"Mo150": 2.51, "O152": -0.92, "H154": -0.32, "H155": 0.41, "sum over the atoms from the gas": 0.09}, "gap_eV": {"r²SCAN+rVV10": 1.32, "HSE06-D3(BJ)": 2.26}, "dipole_e_Å": -0.67}, {"state": "the path's end", "is": "a minimum", "energy_eV": 0.26, "lengths_Å": {"H155–O152": 0.98, "Mo150–H154": 1.69, "H154–H155": 2.52}, "bonded_neighbours_Å": {"Mo150": "O151 1.67, O152 1.86, O133 1.89, H154 1.69, Br153 2.49", "O152": "H155 0.98, Mo150 1.86", "H154": "Mo150 1.69", "H155": "O152 0.98"}, "bader_charges_e": {"Mo150": 2.43, "O152": -1.09, "H154": -0.26, "H155": 0.65, "sum over the atoms from the gas": 0.39}, "gap_eV": {"r²SCAN+rVV10": 1.79, "HSE06-D3(BJ)": 2.76}, "dipole_e_Å": -0.95}]}], "other_sorts_that_were_searched": [{"sort": "addition of its H–H to the fragment's oxygen", "equation": "MoO₂Br* + H₂ → (MoO₂Br·H₂)*, with its H–H bond parted", "outcome": "The potential ranked it behind those above, so DFT didn't follow it."}], "rates": {"about": "Rates are by transition-state theory, from each named method's energies on r²SCAN+rVV10's structures, with a value for each temperature. The spread is the range of the methods' logarithms. rev-vdW-DF2 and optB88-vdW are close kin, so their agreement shows little. Gases are ideal, with their translation, rigid rotation, symmetry number and spin. Calculated vibrations are r²SCAN+rVV10's harmonic ones, of the whole molecule and of the surface's light atoms that it engages. A small imaginary one counts as real, and any under 50 cm⁻¹ is raised to that. Estimated vibrations come from a rule of ours, which turns a gas's rigid motions into soft vibrations and is fitted to calculated ones, so their prefactors are only typical ones. On 919 calculated states, most of them outside that fit, it misses the free energy's thermal part by 12% on average (about 13-fold in a rate at 280 °C), and by far more with bulky ligands, so it's shifted to match a like calculated state where there is one. Where H₂ meets a precursor's fragment, the estimate for a top or an added product is instead the median of the like calculated ones, which misses those by 7% on average. Every site is taken to cover 0.2 nm², to match the calculated one, to ignore its neighbours and to trap each molecule that strikes it while it's empty. Desorption follows from that by detailed balance. “At once” marks a constant over kT/h, about 10¹³ s⁻¹, where this theory fails and no spread is given. A reaction's rate is how fast an unreacted site is converted for good, if that were its only reaction. A product can fall back until its by-product leaves, or until a further step uses it up, which is assumed to take a second. Only the time that a site spends unreacted is counted, so a rate can exceed that step's. The rate includes the wait for a molecule, so it can't exceed the collisions, and methods that all reach that limit may still differ on the barrier. Tunnelling, other conformers and a weakly bound molecule's free gliding are left out, so the spread isn't the whole error. These are single steps on an ideal face, and not rates of growth.", "celsius": [150, 250, 350, 450], "gas_pressure_Pa": 10, "log10_collisions_with_a_site_per_second": [5.3, 5.2, 5.2, 5.1], "the_whole_molecule": {"vibrations": "calculated", "entropy_of_adsorption_J_per_mol_K_at_250_C_and_1_bar": -78, "desorption": {"log10_rate_constant_per_second": {"r²SCAN+rVV10": ["at once", "at once", "at once", 13.1], "rev-vdW-DF2": ["at once", "at once", "at once", "at once"], "optB88-vdW": ["at once", "at once", 13.1, 13.1], "HSE06-D3(BJ)": ["at once", "at once", 13.1, 13.0], "ωB97M-V": ["at once", 13.0, 13.0, 13.0]}}, "log10_share_of_sites_taken_if_it_did_not_react": {"r²SCAN+rVV10": [-8.0, -8.0, -8.0, -8.0], "rev-vdW-DF2": [-8.2, -8.2, -8.2, -8.1], "optB88-vdW": [-7.9, -7.9, -7.9, -7.9], "HSE06-D3(BJ)": [-7.8, -7.9, -7.9, -7.9], "ωB97M-V": [-7.7, -7.8, -7.9, -7.9], "spread": [0.5, 0.4, 0.3, 0.2]}}, "reactions": [{"equation": "MoO₂Br* + H₂ → MoHO₂* + HBr", "vibrations": "calculated", "over_its_transition_state_from_the_bound_molecule": {"log10_prefactor_per_second_at_250_C": 10.1, "arrhenius_activation_energy_eV_at_250_C": {"r²SCAN+rVV10": 1.32, "rev-vdW-DF2": 1.38, "optB88-vdW": 1.44, "HSE06-D3(BJ)": 1.3, "ωB97M-V": 1.44}, "log10_rate_constant_per_second": {"r²SCAN+rVV10": [-5.7, -2.6, -0.6, 0.9], "rev-vdW-DF2": [-6.3, -3.2, -1.1, 0.5], "optB88-vdW": [-7.1, -3.8, -1.5, 0.1], "HSE06-D3(BJ)": [-5.4, -2.4, -0.4, 1.0], "ωB97M-V": [-7.0, -3.7, -1.5, 0.1], "spread": [1.7, 1.4, 1.1, 0.9]}}, "log10_reverse_rate_constant_per_second": {"r²SCAN+rVV10": [10.3, 10.5, 10.7, 10.8], "rev-vdW-DF2": [9.9, 10.2, 10.4, 10.5], "optB88-vdW": [9.5, 9.9, 10.2, 10.4], "HSE06-D3(BJ)": [8.7, 9.3, 9.6, 9.9], "ωB97M-V": [6.3, 7.3, 8.0, 8.5], "spread": [4.0, 3.2, 2.7, 2.3]}, "desorption_of_its_by_product": {"log10_prefactor_per_second_at_250_C": 14.6, "arrhenius_activation_energy_eV_at_250_C": {"r²SCAN+rVV10": 0.26, "rev-vdW-DF2": 0.17, "optB88-vdW": 0.24, "HSE06-D3(BJ)": 0.27, "ωB97M-V": 0.25}, "log10_rate_constant_per_second": {"r²SCAN+rVV10": [11.4, 12.0, 12.4, 12.7], "rev-vdW-DF2": [12.5, 13.0, "at once", "at once"], "optB88-vdW": [11.7, 12.2, 12.6, 12.8], "HSE06-D3(BJ)": [11.4, 12.0, 12.4, 12.7], "ωB97M-V": [11.6, 12.2, 12.6, 12.8], "spread": [1.1, 1.0, null, null]}}, "log10_chance_that_a_colliding_molecule_reacts_before_it_leaves": {"r²SCAN+rVV10": [-18.9, -15.9, -13.8, -12.3], "rev-vdW-DF2": [-19.8, -16.6, -14.4, -12.8], "optB88-vdW": [-20.2, -16.9, -14.6, -13.0], "HSE06-D3(BJ)": [-18.5, -15.5, -13.5, -12.0], "ωB97M-V": [-20.0, -16.8, -14.5, -12.9], "spread": [1.7, 1.4, 1.1, 1.0]}, "log10_rate_per_site_per_second_if_it_were_the_only_reaction": {"r²SCAN+rVV10": [-13.7, -10.7, -8.6, -7.1], "rev-vdW-DF2": [-14.5, -11.4, -9.2, -7.6], "optB88-vdW": [-14.9, -11.7, -9.5, -7.9], "HSE06-D3(BJ)": [-13.2, -10.3, -8.3, -6.9], "ωB97M-V": [-14.8, -11.6, -9.4, -7.8], "spread": [1.7, 1.4, 1.2, 1.0]}}, {"equation": "MoO₂Br* + H₂ → MoHOBr(OH)*", "note": "By r²SCAN+rVV10 at 250 °C its product mostly falls back, so its rate rests on the assumed further step, and would be higher if that is quicker.", "vibrations": "calculated and estimated", "over_its_transition_state_from_the_bound_molecule": {"log10_prefactor_per_second_at_250_C": 10.8, "log10_rate_constant_per_second": {"r²SCAN+rVV10": [-7.6, -4.0, -1.7, 0.0], "rev-vdW-DF2": [-7.9, -4.3, -1.9, -0.1], "optB88-vdW": [-8.7, -4.9, -2.4, -0.6], "HSE06-D3(BJ)": [-7.7, -4.2, -1.8, -0.1], "ωB97M-V": [-9.2, -5.4, -2.8, -0.9], "spread": [1.6, 1.4, 1.1, 0.9]}}, "log10_rate_per_site_per_second_if_it_were_the_only_reaction": {"r²SCAN+rVV10": [-15.8, -14.5, -13.9, -13.4], "rev-vdW-DF2": [-16.8, -15.6, -14.8, -14.2], "optB88-vdW": [-17.1, -15.7, -14.9, -14.3], "HSE06-D3(BJ)": [-15.6, -13.6, -13.1, -12.7], "ωB97M-V": [-17.0, -13.4, -12.7, -12.4], "spread": [1.5, 2.3, 2.2, 1.9]}}]}, "notes_on_the_results": {"doubts": ["The crystal's own narrow channels run straight through the slab, to its held back. Its lowest empty level lies at its back.", "The fragment is taken as given. By r²SCAN+rVV10 at 250 °C and 10 Pa it forms at 10^-1.7 s⁻¹ for each site."]}, "run_times": ["r²SCAN+rVV10 relaxation, with the learned potential PET-MAD choosing the steps, 9 runs (153 to 155 atoms): 71 to 263 s each on 16 vCPUs (AMD EPYC, Intel Xeon).", "r²SCAN+rVV10 single point, with a search for lower electronic states, 15 runs (153 to 155 atoms): 72 to 306 s each on 16 vCPUs (AMD EPYC, Intel Xeon).", "r²SCAN+rVV10 relaxation of a molecule in the DFT code, with the learned potential PET-MAD choosing the steps, 2 runs (2 atoms): 13 to 19 s each on 8 vCPUs (AMD EPYC).", "r²SCAN+rVV10 single point of a molecule in the DFT code, with a search for lower electronic states, 2 runs (2 atoms): 18 to 34 s each on 8 vCPUs (AMD EPYC).", "search for the step's paths with the learned potential PET-MAD and D3(BJ), 3 runs (155 atoms): 1,363 to 2,043 s each on 16 vCPUs (AMD EPYC, Intel Xeon).", "first guesses at the step's saddles with the learned potential PET-MAD and D3(BJ), 3 runs (155 atoms): 456 to 834 s each on 16 vCPUs (AMD EPYC).", "searches for saddles and their ends with a learned potential, and not DFT, 9 runs (155 atoms): 3 to 92 s each on one shared H100.", "turning groups about their bonds, with no energies, 3 runs: 3 to 4 s each on 4 vCPUs (AMD EPYC).", "checks of the proposed structures with the learned potential PET-MAD and D3(BJ), 3 runs (155 atoms): 204 to 364 s each on 8 vCPUs (AMD EPYC, Intel Xeon).", "r²SCAN+rVV10 search for saddles and their ends in the DFT code, with the learned potential PET-MAD choosing the steps, 2 runs (155 atoms): 674 to 2,499 s each on 32 vCPUs (AMD EPYC, Intel Xeon).", "anneals by molecular dynamics, and relaxations with a learned potential, and not DFT, 2 runs (153 to 155 atoms): 61 to 72 s each on one shared H100.", "rev-vdW-DF2 single point of a molecule in the DFT code, with a search for lower electronic states, 2 runs (2 atoms): 10 to 15 s each on 8 vCPUs (AMD EPYC).", "optB88-vdW single point of a molecule in the DFT code, with a search for lower electronic states, 2 runs (2 atoms): 10 to 15 s each on 8 vCPUs (AMD EPYC).", "HSE06-D3(BJ) single point of a molecule in the DFT code, with a search for lower electronic states, 2 runs (2 atoms): 9 to 15 s each on 8 vCPUs (AMD EPYC).", "ωB97M-V single point of a molecule in the DFT code, with a search for lower electronic states, 2 runs (2 atoms): 25 to 29 s each on 8 vCPUs (AMD EPYC).", "rev-vdW-DF2 single point, with a search for lower electronic states, 2 runs (153 atoms): 104 to 110 s each on 16 vCPUs (Intel Xeon).", "optB88-vdW single point, with a search for lower electronic states, 2 runs (153 atoms): 36 to 62 s each on 16 vCPUs (AMD EPYC).", "HSE06-D3(BJ) single point, with a search for lower electronic states, 2 runs (153 atoms): 221 to 309 s each on 16 vCPUs (AMD EPYC, Intel Xeon).", "ωB97M-V single point, with a search for lower electronic states, 2 runs (153 atoms): 788 to 3,423 s each on 16 vCPUs (AMD EPYC, Intel Xeon).", "rev-vdW-DF2 single points on 4 structures in the DFT code, with a search for lower electronic states (155 atoms): 381 s on 16 vCPUs (Intel Xeon).", "optB88-vdW single points on 4 structures in the DFT code, with a search for lower electronic states (155 atoms): 433 s on 16 vCPUs (Intel Xeon).", "HSE06-D3(BJ) single points on 4 structures in the DFT code, with a search for lower electronic states (155 atoms): 2,776 s on 16 vCPUs (Intel Xeon).", "a run of the DFT code that needed more memory (155 atoms): 2,038 s on 16 vCPUs (AMD EPYC).", "ωB97M-V single points on 4 structures in the DFT code, with a search for lower electronic states (155 atoms): 4,126 s on 32 vCPUs (Intel Xeon).", "rev-vdW-DF2 single points on 3 structures in the DFT code, with a search for lower electronic states (155 atoms): 211 s on 16 vCPUs (Intel Xeon).", "optB88-vdW single points on 3 structures in the DFT code, with a search for lower electronic states (155 atoms): 152 s on 16 vCPUs (AMD EPYC).", "HSE06-D3(BJ) single points on 3 structures in the DFT code, with a search for lower electronic states (155 atoms): 2,191 s on 16 vCPUs (Intel Xeon).", "ωB97M-V single points on 3 structures in the DFT code, with a search for lower electronic states (155 atoms): 3,281 s on 16 vCPUs (Intel Xeon).", "r²SCAN+rVV10 force constants by finite differences in the DFT code, 8 runs (153 to 155 atoms): 74 to 924 s each on 16 vCPUs (AMD EPYC, Intel Xeon).", "r²SCAN+rVV10 force constants by finite differences in the DFT code, 2 runs (2 atoms): 25 to 45 s each on 8 vCPUs (AMD EPYC, Intel Xeon).", "single points of a molecule or a capped cluster in HSE06-D3(BJ), ωB97M-V, r²SCAN+rVV10, in a triple-zeta basis, in the DFT code, 11 runs (2 to 8 atoms): 5 to 12 s each on 8 vCPUs (AMD EPYC, Intel Xeon).", "CCSD(T) of a molecule or a capped cluster in a triple-zeta basis, with MP2 in a quadruple-zeta one, in the DFT code, 8 runs (6 to 8 atoms): 26 to 84 s each on 16 vCPUs (AMD EPYC, Intel Xeon).", "CCSD(T) of a molecule or a capped cluster in a triple-zeta basis, with MP2 in a quadruple-zeta one, in the DFT code, 3 runs (2 to 6 atoms): 5 to 23 s each on 8 vCPUs (AMD EPYC, Intel Xeon)."]}